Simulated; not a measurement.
{"film": "amorphous In–Ga–Zn oxide (In:Ga:Zn = 2:1:3)", "defect": "one H in an oxygen vacancy", "method": "Plane-wave PAW DFT in VASP 6.6.1, with the potentials In_d, Ga_d_GW, Zn, O and H, at 450 eV, in a periodic amorphous cell of about 72 metal atoms, made self-consistent at the one k-point (¼, ¼, ¼). Each run begins with a rough one in PBEsol, which in a charged cell gives a BRMIX warning, as it starts from neutral atoms. Every run is a single point at a structure that r²SCAN relaxed in our DFT code, in a cell that a learned potential had quenched. A defect's structure is a minimum from a search about one site. It needn't be the lowest there, nor its charge the stable one. The cell has one defect for about 100 O, and a uniform background cancels any charge. Its O are matched to the perfect film's by the least movement, which also names any vacant site, and a distance from the defect is from the nearest of that site and its H. r²SCAN and LAK are meta-GGAs, and HSE06 is a screened hybrid. A shift is a core electron's binding energy, as XPS sees it, less its element's mean in the perfect cell. An initial-state shift has no hole, and is that of the depth of r²SCAN's 1s level, for the metals too. A shift with the hole comes from the cost in total energy of taking an electron from one atom's O 1s, In 3d, Ga 2p or Zn 2p shell and out of the cell, while the valence electrons relax, without spin, and the atoms and the other core electrons are held. That cost less the 1s level's depth is set against its mean over eight O, or two atoms of that metal, drawn at random from the perfect cell, and the difference is added to the initial-state shift. A defect's cell is aligned with the perfect one on the levels of the half of the atoms that lie furthest from the defect. The atoms described are any hydroxyl's O, the nearest metal to any H on metal and, where electrons are trapped, the nearby metal or pair of metals whose spheres gain most s electrons in r²SCAN. Beside an H, those must also match the metals that hold the electrons in our DFT code. If that leaves no O or no metal, the most changed one is added, which is that within 4 Å whose 1s level the defect moves most, up or down. In, Ga and Zn count as bonded to O within 2.65, 2.35 and 2.5 Å, and to H within 2.45, 2.2 and 2.25, and H to O within 1.3.", "film's_making": "The film is modelled by 7 cubic, periodic and stoichiometric cells of 162 atoms, with no surface and no hydrogen of their own. A learned potential cooled each from a melt, at 10 K/ps from 1,900 to 700 K, at no pressure. 3 more of this film's cells were dropped for beginning to crystallise. r²SCAN relaxed the cells to zero pressure, though a cube keeps a shear stress of about 1 GPa, and aged them: it put a vacancy (neutral, and +2) or a proton at each O, or a hydride beside each metal atom, relaxed, undid that and relaxed again, and kept any form that was over 0.04 eV lower with no O–O or metal–metal bond. A wider search can still find lower ones. A sputtered or ALD film isn't made so, and its structure may differ.", "known_errors": "An initial-state shift can have the wrong sign beside a defect: in our first 450 or so defects, r²SCAN's hole added 0.4 to 1.0 eV at a hydroxyl, and took 0.3 to 1.0 eV from a metal with trapped electrons, 0.2 ± 0.1 from a hydride's metal and 0.1 ± 0.2 from an O beside a vacancy. Beside a charged defect that was alone, with no free carriers, the shifts would be roughly 0.2 eV higher for each positive charge and lower for each negative one, which can be 100% of them, and that isn't added. The few drawn atoms leave the zero of the shifts with a hole unsure by about 0.04 eV, or 8% of a shift of 0.5 eV. In five defects' cells, a cutoff of 600 eV or four k-points moved r²SCAN's shifts by at most 0.01 eV, or 2% of their mean size. Between gases, such shifts were within about 5% of those of PySCF with all electrons, though each metal had only two or three gases. No larger cell was tried, and no second code has repeated a film.", "lab_check": "Against hydroxyls' measured O 1s shifts in eight crystalline hydroxides and oxyhydroxides, r²SCAN's were 14% (0.16 eV) off on average, mostly too small, which passes our bar of 25%. LAK's and HSE06's were 12% off. In amorphous InGaZnO₄, ZnGa₂O₄ and ZnAl₂O₄, seven separations of O 1s from a metal's line, less the same in that metal's own oxide, were 92% (0.23 eV) off in r²SCAN, which misses that bar, though the sources themselves scatter by 0.1 to 0.3 eV. The shifts of metal–metal bonds in GaSe and InSe had the right sign and were 33% too small, but are too few for a test. No shift at a vacancy or a hydride was checked.", "series": "XPS shifts: single H atoms in oxygen vacancies in amorphous In–Ga–Zn oxide (In:Ga:Zn = 2:1:3)", "cell": {"name": "cell 5, site 88", "atoms_with_no_defect": "In24 Ga12 Zn36 O90", "side_Å": 12.71, "film's_density_g/cm³": 6.06}, "charge": "−1", "hydrogen_is": "H on metal", "metals_about_the_vacant_site_in_the_perfect_film": "InZn2", "atoms_within_4_Å_of_the_defect_or_described_below,_by_their_numbers_in_this_cell,_xyz_in_Å": "the vacant site: 0.59 1.03 1.07; H 161: 0.00 0.00 0.00; Zn 62: 1.28 1.17 0.16; Zn 63: -1.40 0.94 0.59; In 19: 1.23 1.36 2.73; Zn 64: -1.22 -0.86 -1.46; Zn 59: 1.37 -1.53 -0.70; O 98: -1.87 0.96 -1.37; O 117: -1.89 -0.66 1.64; O 160: 0.51 -0.92 -2.38; O 89: 1.07 -2.25 1.19; O 77: 2.73 -0.14 -0.41; O 100: -0.98 -2.54 -0.54; O 150: 1.07 2.23 -1.45; Ga 30: -0.79 -2.24 1.56; O 138: -1.71 2.93 0.42; O 139: -0.09 0.29 3.97; Zn 36: 1.26 0.85 -2.85; Zn 46: 3.37 -0.67 1.25; O 126: 3.25 2.35 2.53; Zn 37: -0.83 2.86 -1.50; O 114: 3.16 -0.26 3.20; O 159: 1.03 2.70 4.44; Ga 25: -1.06 4.44 1.30; Zn 68: -1.90 -0.27 3.65; O 91: 0.70 5.00 1.32; Zn 57: 4.15 2.83 0.89", "about_this_form": ["In r²SCAN this form's highest filled level lies over the conduction edge or within 0.3 eV of it, so in a larger cell the band may take its electrons.", "Its H is bonded as at charge +1, and metals nearby trap the two further electrons. Except in Ga-rich films with no In, such forms nearly always lie over their site's form at +1 in HSE06, even with the Fermi level at the conduction edge."], "atoms": [{"line": "O 1s of atom 114", "is": "the most changed O within 4 Å", "neighbours_(and_how_many_O_each_metal_has)": "Ga at 1.86 Å (4 O), Zn at 2.00 Å (4 O), In at 2.17 Å (6 O), In at 2.57 Å (4 O)", "from_the_defect_Å": 3.58, "in_the_perfect_film": "Ga at 1.88 Å (4 O), Zn at 2.02 Å (4 O), In at 2.20 Å (6 O), In at 2.26 Å (5 O)", "moved_from_there_Å": 0.11, "initial-state_shift_in_r²SCAN_eV": 0.11, "of_which_the_change_from_the_perfect_film_eV": -0.36, "shift_with_the_hole_eV": {"r²SCAN": -0.05, "LAK": -0.03, "HSE06": -0.03}}, {"line": "Zn 2p of atom 62", "is": "a metal with a share of the trapped electrons", "neighbours": "O at 1.95 and 2.04 Å; H at 1.74 Å; nearest metal In at 2.57 Å", "from_the_defect_Å": 1.15, "in_the_perfect_film": "O at 1.88, 1.99, 2.00 and 2.03 Å; nearest metal Zn at 2.76 Å", "moved_from_there_Å": 0.75, "s_electrons_gained_in_r²SCAN": 0.07, "initial-state_shift_in_r²SCAN_eV": 1.08, "of_which_the_change_from_the_perfect_film_eV": 1.19, "shift_with_the_hole_eV": {"r²SCAN": 0.15, "LAK": 0.06, "HSE06": 0.11}}, {"line": "In 3d of atom 19", "is": "a metal with a share of the trapped electrons", "neighbours": "O at 2.11, 2.19, 2.26 and 2.57 Å; nearest metal Zn at 2.57 Å", "from_the_defect_Å": 1.8, "in_the_perfect_film": "O at 2.04, 2.04, 2.15, 2.20 and 2.26 Å; nearest metal In at 3.16 Å", "moved_from_there_Å": 0.41, "s_electrons_gained_in_r²SCAN": 0.17, "initial-state_shift_in_r²SCAN_eV": -0.06, "of_which_the_change_from_the_perfect_film_eV": 0.19, "shift_with_the_hole_eV": {"r²SCAN": -0.59, "LAK": -0.6, "HSE06": -0.62}}], "other_atoms_within_4_Å": {"columns": "the atom (and its neighbours), its distance from the defect in Å, its initial-state shift in r²SCAN, and the change in that from the perfect film, in eV", "rows": ["Zn 63 (3 O and 1 H, was 4 O) 1.79 0.93 0.82", "Zn 64 (4 O and 1 H, was 4 O) 2.09 -0.34 -0.23", "Zn 59 (4 O and 1 H, was 5 O) 2.17 -0.20 0.03", "O 98 (InZn3) 2.51 -0.29 -0.17", "O 117 (GaZn3) 2.59 0.54 0.03", "O 160 (InZn3) 2.61 -0.62 -0.17", "O 89 (InGaZn) 2.76 -0.05 -0.10", "O 77 (Zn4) 2.77 0.14 0.20", "O 100 (In2GaZn, was In2GaZn2) 2.77 -0.04 -0.17", "O 150 (Zn4) 2.84 0.16 0.29", "Ga 30 (5 O) 2.84 0.20 0.02", "O 138 (GaZn3) 3.05 0.63 0.18", "O 139 (In2Zn) 3.06 -0.91 -0.16", "Zn 36 (4 O) 3.23 -0.45 -0.02", "Zn 46 (4 O) 3.26 0.27 -0.04", "O 126 (In3Zn) 3.31 -0.48 -0.33", "Zn 37 (5 O) 3.33 -0.13 0.13", "O 159 (In4) 3.78 -0.23 0.01", "Ga 25 (4 O) 3.80 0.11 0.11", "Zn 68 (4 O) 3.81 -0.41 0.00", "O 91 (InGaZn) 3.98 -0.03 0.01", "Zn 57 (4 O) 3.99 0.01 0.32"]}, "initial-state_shifts_in_r²SCAN_of_the_cell's_89_O": {"mean_change_from_the_perfect_film_of_the_13_within_4_Å_eV": -0.06, "greatest_eV": {"here": 0.63, "at_the_same_sites_in_the_perfect_film": 0.69}, "number_over_+0.8_eV": {"here": 0, "at_the_same_sites_in_the_perfect_film": 0}}, "rough_addition_to_the_shifts_beside_the_defect_if_it_were_alone,_with_no_background_or_free_carriers,_as_a_point_charge_in_the_film's_calculated_static_permittivity_eV": -0.18, "mean_seconds_for_one_hole_on_16_vCPUs,_with_the_last_two_starting_from_r²SCAN's_orbitals": {"the start in PBEsol": 264, "r²SCAN": 388, "LAK": 495, "HSE06": 2446}, "run_times": ["r²SCAN ground state, with core levels and field gradients, in VASP, 2 runs (162 atoms): 600 to 654 s each on 16 vCPUs (AMD EPYC).", "single points with a core hole in r²SCAN, then LAK, then HSE06, in VASP, 3 runs (162 atoms): 2,910 to 4,462 s each on 16 vCPUs (Intel Xeon).", "LAK ground state, with core levels and field gradients, in VASP (162 atoms): 763 s on 16 vCPUs (AMD EPYC).", "HSE06 ground state, with core levels and field gradients, in VASP (162 atoms): 2,648 s on 16 vCPUs (Intel Xeon)."]}